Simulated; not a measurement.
{"formula": "NiRhPt6", "space_group": "P4/mmm", "property": "plasma frequency and Fermi velocity", "method": {"name": "r²SCAN", "program": "The DFT code and BoltzTraP2 26.3.1", "known_error": "In our tests on 28 metals, its plasma frequencies missed the measured ones by 13% in the median and were mostly too high, most of all in the magnets Fe and FeSn, at 1.7 and 2.6 times the measured."}, "notes": ["BoltzTraP2 interpolated the bands from 2754 irreducible k-points. The sums over the Fermi surface are at 300 K, without spin–orbit coupling. The plasma frequency is Drude's, unscreened. All electrons are taken to have one mean free path λ, which isn't calculated. Correlations that make electrons heavier are left out.", "These are the figures of the magnetic order that is given, and can change much with that order.", "The remaining notes are on the crystal's structure and ground state.", "The magnetic orders were compared without spin–orbit coupling, which is strong on Rh, and can change which is lowest.", "r²SCAN can give a metal moments that are too large, or that the real one lacks, and can choose the wrong order."], "values": {"plasma_frequency_eV": 6.14, "rms_fermi_velocity_1e5_m_per_s": 4.34, "resistivity_times_mean_free_path_1e-16_ohm_m2": 6.52, "lowest_plasma_frequency_eV": 5.64, "highest_plasma_frequency_eV": 6.37, "resistivity_times_mean_free_path_along_best_axis_1e-16_ohm_m2": 6.08, "resistivity_times_mean_free_path_along_worst_axis_1e-16_ohm_m2": 7.6, "spin_polarisation_of_current_percent": 8}, "structure": {"cell": {"a": 3.881, "c": 7.783}, "sites": [["Ni", "1a", 0, 0, 0], ["Rh", "1b", 0, 0, 0.5], ["Pt", "1c", 0.5, 0.5, 0], ["Pt", "1d", 0.5, 0.5, 0.5], ["Pt", "4i", 0, 0.5, 0.2457]], "relaxed_in": "r²SCAN", "starting_structure": "a calculated one from the Alexandria database"}, "ground_state": {"method": "r²SCAN", "program": "dft", "energy_above_hull_meV_per_atom": 9, "magnetic_order": "ferromagnetic"}, "notes_on_the_results": {"notes": ["The plasma frequency is 6.37 eV in the ab plane and 5.64 along c, with a root mean square of 6.14.", "The resistivity times λ is 6.08 × 10⁻¹⁶ Ω m² in the ab plane and 7.60 along c, with a harmonic mean of 6.52.", "The mean plasma frequency is 4.50 eV for the majority spin and 4.17 eV for the minority spin, which add in squares. In these sums the two spins have 0.43 and 0.69 states per eV and atom, with root-mean-square velocities of 5.16 and 3.75 × 10⁵ m/s. With one relaxation time, the current's spin polarisation is 8%, in favour of the majority spin."]}, "run_times": {"this_property": ["r²SCAN single point with band energies, 16 runs (8 atoms, 800 k-points, spin-polarised): from 15 s (bands at 72 k-points) to 33 s (bands at 320 k-points) on 16 vCPUs (AMD EPYC), summing to 6.7 min.", "BoltzTraP2, band interpolation and Boltzmann transport, 5 runs (8 atoms, 24 bands): from 24 s (72 irreducible k-points) to 98 s (2,754 irreducible k-points) on 4 vCPUs (AMD EPYC), summing to 3.5 min.", "Together these used 2.0 vCPU-hours."]}}